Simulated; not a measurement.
{"material": "amorphous SiO₂/largely crystalline HfO₂ with an oxide layer of Li", "family": "dipole layers between amorphous silica and largely crystalline hafnia", "design": {"dopant": "Li", "codopant": null, "share": 50}, "added_cations_1e14_per_cm2": {"Li": 7.26}, "method": "Learned potentials made this structure. NEP89 quenched the two films, and PET-MAD relaxed them, and then, with every mass set to 25 u, melted the middle of the stack at 5000 K, held it at 3200 K for 4.5 ps, cooled it to 1400 K in 9 ps and then to 100 K, and relaxed it. r²SCAN at 500 eV (PAW, Γ point, dipole correction) then relaxed it for up to 12 steps, towards 0.12 eV/Å. Atoms tagged 0 stayed where the potentials put them, and those tagged 2 moved as one body. The undoped stacks' and crystalline oxides' values were calculated beforehand in the DFT code, with the same PAW files. A threshold shift is the vacuum step of a blank, which is the same stack with a layer of HfO₂, less this stack's.", "check_against_measurements": "This method missed its check: for six elements, differences between mean shifts were 0.32 V off, where 0.25 was allowed and predicting no change gives 0.44. That supports a large change's direction, and not its size. The other quantities are unchecked. No measured shift was compared for Li.", "limits": "There is no silicon channel, gate metal or fixed charge, and the layer was put at the interface by hand. The potentials have no explicit long-range electrostatics. PET-MAD's energies favour large dipoles more than r²SCAN's do, so it probably exaggerates differences between layers. The slab's free faces can set its gap. The melt's height is fixed by an assumed volume for each oxide, which the added thickness mostly repeats.", "note": "This is one small glass. Its step scatters from glass to glass by 0.6 to 1.2 V, depending on the layer, so only the mean of many is a prediction. A state's shares are as the DFT code divides it among the atoms, and another division would give other shares.", "zero_of_the_shifts": "The blank only adds HfO₂ to HfO₂, which should shift nothing, yet its vacuum step lies 0.26 ± 0.05 V from that of the stack with no layer, for an unknown cause. So the zero of these shifts is unsure by about that much, and those from the blank were mostly more negative than the measured ones.", "threshold_shift_of_all_cells_V": {"mean": -0.852, "standard_error": 0.079, "cells": 126, "mean_from_the_stack_with_no_layer": -0.586}, "r2SCAN": {"vacuum_step_hafnia_less_silica_eV": -0.105, "slab_gap_eV": 4.144, "highest_filled_state_shares": {"Si": 0.0, "O": 0.92, "Hf": 0.05, "Li": 0.03}, "lowest_empty_state_shares": {"Si": 0.24, "O": 0.63, "Hf": 0.09, "Li": 0.04}, "threshold_shift_V": -1.423, "largest_force_left_eV_per_angstrom": 0.109, "dopants": {"Li": {"effective_coordination_number": 2.7, "oxygen_bond_angstrom": 1.965, "share_of_its_oxygens_on_Si": 0.52, "share_of_its_oxygens_on_Hf": 0.62}}, "Si_O_Si_bridges": 44, "oxygens_on_one_Si": 8, "O_O_bonds": 0}, "structure_from_the_learned_potentials": {"cell_angstrom": [10.5, 10.5, 28.0], "elements": "Si O O O O O O O O O Si O Si O O Si Si Si O O O O Si O O O O O Si O O Si O O O Si Si O O O O O O O O Si O Si O O Si Si Si O Si Si Si Si O O Si O O Si O O O Si O O Si O O O Hf Hf Hf O O Hf Hf O O O O Hf O O O Hf O O Hf O O O Hf O O Hf Hf Hf O Hf O O O O Hf O Hf O O O Hf Hf O O O O Hf O Hf O Hf O O O O Hf O O O O O O O Hf O O O O Hf Hf Li Li O Li O Li O Li Li Li O Li", "tags": "101111111000101100001001001001001111110001001000101111111000110011000111211211111111222211121212121221211221222221112122212122121222112111211222111111111111", "positions_angstrom": [[6.608, 4.319, 11.825], [1.604, 3.578, 8.88], [8.935, 1.801, 9.644], [10.002, 3.877, 10.634], [7.511, 5.601, 12.191], [8.222, 9.831, 10.212], [7.329, 0.216, 12.663], [5.847, 4.512, 10.372], [5.687, 9.526, 10.843], [5.848, 6.997, 9.243], [1.526, 3.075, 7.347], [8.261, 9.441, 5.616], [9.043, 2.616, 10.996], [1.726, 1.472, 7.282], [9.876, 6.697, 12.065], [0.641, 7.715, 11.919], [8.939, 3.014, 6.262], [4.393, 4.19, 7.289], [9.164, 0.213, 7.739], [5.529, 4.785, 6.23], [4.272, 1.264, 10.624], [5.599, 0.946, 6.444], [9.341, 0.075, 6.121], [0.285, 8.947, 12.873], [7.541, 5.536, 7.8], [2.897, 3.779, 6.683], [1.782, 9.494, 15.202], [0.413, 10.182, 5.859], [8.28, 0.438, 9.059], [2.006, 7.091, 12.509], [4.138, 5.215, 8.522], [7.196, 8.347, 6.248], [1.722, 5.233, 10.772], [7.631, 8.17, 12.079], [0.928, 0.288, 10.452], [0.741, 9.937, 14.089], [1.586, 9.445, 9.753], [9.834, 1.686, 12.078], [1.435, 9.415, 8.099], [3.192, 10.084, 6.211], [8.231, 4.339, 5.559], [1.402, 0.687, 13.196], [5.116, 2.912, 7.985], [6.744, 0.899, 8.774], [8.399, 6.721, 9.956], [7.1, 5.345, 6.24], [7.702, 2.66, 7.286], [7.386, 6.855, 8.744], [3.085, 9.355, 10.339], [7.171, 6.848, 5.56], [1.109, 3.826, 10.39], [4.928, 5.794, 9.812], [0.89, 1.233, 11.764], [7.648, 3.089, 11.643], [4.435, 10.275, 10.095], [8.352, 6.841, 11.561], [7.176, 9.649, 11.505], [1.708, 10.411, 6.843], [7.702, 8.119, 7.777], [9.097, 1.572, 5.47], [5.558, 4.123, 14.556], [2.933, 4.685, 13.057], [4.488, 10.1, 8.44], [6.295, 1.896, 7.583], [0.772, 8.179, 10.368], [9.852, 10.022, 14.937], [5.653, 8.899, 6.266], [4.717, 10.113, 6.831], [10.487, 3.394, 6.773], [1.68, 2.626, 11.378], [2.735, 5.765, 11.932], [4.052, 6.239, 11.066], [4.767, 5.991, 22.53], [1.171, 6.004, 18.874], [5.326, 6.161, 17.125], [6.206, 9.494, 21.003], [9.082, 4.338, 14.757], [4.767, 5.392, 15.227], [9.409, 7.834, 16.773], [7.846, 0.7, 18.484], [2.558, 7.59, 18.407], [9.904, 2.592, 15.0], [8.918, 2.408, 18.212], [6.468, 6.054, 18.864], [2.326, 5.993, 22.478], [0.956, 2.493, 20.998], [10.018, 9.492, 22.529], [5.091, 0.744, 20.712], [3.689, 2.882, 18.024], [5.26, 2.205, 17.12], [7.164, 4.329, 14.579], [10.34, 7.743, 20.715], [5.502, 9.518, 16.744], [5.092, 7.742, 20.716], [1.418, 7.478, 16.787], [10.342, 4.244, 20.714], [0.376, 9.402, 16.911], [2.326, 2.493, 22.471], [3.683, 5.758, 18.2], [8.872, 4.241, 22.107], [6.209, 2.492, 21.008], [7.733, 4.265, 18.398], [10.018, 5.992, 22.529], [7.991, 7.854, 18.346], [4.222, 8.034, 17.372], [5.091, 4.241, 20.715], [2.367, 0.74, 20.516], [6.797, 0.733, 16.777], [0.957, 5.994, 21.003], [2.326, 9.496, 22.476], [3.619, 4.24, 22.104], [7.576, 2.495, 22.485], [7.619, 4.238, 20.522], [6.453, 2.422, 18.883], [2.368, 4.2, 18.451], [10.419, 6.07, 17.049], [7.619, 0.748, 20.523], [1.045, 2.706, 18.875], [7.618, 7.742, 20.522], [4.766, 9.492, 22.527], [3.62, 0.741, 22.101], [8.964, 6.025, 18.545], [6.206, 5.991, 21.005], [9.052, 4.388, 16.73], [3.62, 7.741, 22.105], [7.576, 9.496, 22.476], [1.414, 9.28, 18.707], [2.369, 4.244, 20.517], [0.865, 0.849, 16.962], [8.871, 7.742, 22.106], [10.02, 2.491, 22.527], [10.34, 0.742, 20.711], [6.57, 9.468, 18.835], [6.217, 4.238, 17.097], [4.767, 2.49, 22.53], [4.163, 0.467, 17.196], [9.15, 9.718, 18.254], [0.037, 2.588, 17.006], [7.576, 5.994, 22.478], [1.224, 4.319, 16.739], [6.719, 7.672, 16.768], [2.369, 7.742, 20.521], [0.956, 9.493, 21.002], [8.872, 0.742, 22.106], [2.846, 5.355, 14.769], [5.899, 0.342, 13.805], [10.072, 6.01, 14.954], [3.361, 10.412, 15.379], [5.04, 2.7, 15.13], [2.5, 0.918, 18.416], [5.433, 3.955, 12.869], [9.242, 7.914, 14.841], [8.802, 0.794, 13.824], [3.462, 2.965, 12.473], [5.079, 9.723, 14.922], [5.056, 2.664, 9.929]]}, "structure_after_r2SCAN": {"cell_angstrom": [10.5, 10.5, 28.0], "elements": "Si O O O O O O O O O Si O Si O O Si Si Si O O O O Si O O O O O Si O O Si O O O Si Si O O O O O O O O Si O Si O O Si Si Si O Si Si Si Si O O Si O O Si O O O Si O O Si O O O Hf Hf Hf O O Hf Hf O O O O Hf O O O Hf O O Hf O O O Hf O O Hf Hf Hf O Hf O O O O Hf O Hf O O O Hf Hf O O O O Hf O Hf O Hf O O O O Hf O O O O O O O Hf O O O O Hf Hf Li Li O Li O Li O Li Li Li O Li", "tags": "101111111000101100001001001001001111110001001000101111111000110011000111211211111111222211121212121221211221222221112122212122121222112111211222111111111111", "positions_angstrom": [[6.673, 4.312, 11.767], [1.604, 3.578, 8.88], [8.992, 1.779, 9.622], [10.047, 3.886, 10.631], [7.497, 5.642, 12.095], [8.217, 9.813, 10.185], [7.383, 0.276, 12.589], [5.822, 4.496, 10.362], [5.688, 9.521, 10.836], [5.848, 6.997, 9.243], [1.526, 3.075, 7.347], [8.261, 9.441, 5.616], [9.104, 2.603, 10.967], [1.726, 1.472, 7.282], [9.879, 6.738, 12.079], [0.649, 7.756, 11.917], [8.939, 3.014, 6.262], [4.393, 4.19, 7.289], [9.164, 0.213, 7.739], [5.529, 4.785, 6.23], [4.251, 1.243, 10.61], [5.599, 0.946, 6.444], [9.341, 0.075, 6.121], [0.315, 8.992, 12.882], [7.541, 5.536, 7.8], [2.897, 3.779, 6.683], [2.083, 9.456, 15.021], [0.413, 10.182, 5.859], [8.28, 0.438, 9.059], [2.028, 7.154, 12.472], [4.138, 5.215, 8.522], [7.196, 8.347, 6.248], [1.771, 5.252, 10.799], [7.639, 8.2, 12.068], [0.985, 0.335, 10.397], [0.952, 9.981, 14.036], [1.594, 9.453, 9.745], [9.918, 1.695, 12.058], [1.435, 9.415, 8.099], [3.192, 10.084, 6.211], [8.231, 4.339, 5.559], [1.584, 0.688, 13.089], [5.116, 2.912, 7.985], [6.744, 0.899, 8.774], [8.432, 6.762, 9.932], [7.1, 5.345, 6.24], [7.702, 2.66, 7.286], [7.386, 6.855, 8.744], [3.09, 9.317, 10.323], [7.171, 6.848, 5.56], [1.153, 3.856, 10.394], [4.927, 5.794, 9.815], [0.982, 1.266, 11.718], [7.684, 3.086, 11.51], [4.43, 10.255, 10.096], [8.363, 6.881, 11.539], [7.176, 9.664, 11.487], [1.708, 10.411, 6.843], [7.702, 8.119, 7.777], [9.097, 1.572, 5.47], [6.031, 4.033, 14.531], [3.019, 4.764, 13.106], [4.488, 10.1, 8.44], [6.295, 1.896, 7.583], [0.737, 8.22, 10.363], [10.144, 10.141, 14.983], [5.653, 8.899, 6.266], [4.717, 10.113, 6.831], [10.487, 3.394, 6.773], [1.753, 2.672, 11.369], [2.773, 5.818, 11.965], [4.074, 6.274, 11.067], [5.386, 5.997, 22.424], [1.757, 6.007, 18.769], [5.893, 6.153, 17.03], [6.824, 9.5, 20.898], [9.594, 4.342, 14.673], [5.23, 5.285, 15.217], [9.973, 7.833, 16.707], [8.431, 0.684, 18.373], [3.141, 7.59, 18.306], [10.62, 2.731, 14.872], [9.509, 2.372, 18.049], [7.061, 6.069, 18.741], [2.944, 5.999, 22.373], [1.574, 2.499, 20.893], [10.636, 9.499, 22.424], [5.71, 0.75, 20.607], [4.288, 2.874, 18.003], [5.819, 2.152, 17.082], [7.643, 4.178, 14.389], [10.958, 7.749, 20.61], [6.064, 9.504, 16.596], [5.711, 7.748, 20.611], [1.982, 7.499, 16.703], [10.96, 4.25, 20.608], [0.914, 9.412, 16.868], [2.944, 2.499, 22.366], [4.277, 5.77, 18.131], [9.49, 4.248, 22.002], [6.827, 2.499, 20.903], [8.325, 4.239, 18.285], [10.636, 5.998, 22.424], [8.542, 7.831, 18.247], [4.795, 8.023, 17.255], [5.71, 4.248, 20.61], [2.985, 0.747, 20.411], [7.358, 0.7, 16.664], [1.575, 6.0, 20.898], [2.944, 9.503, 22.371], [4.238, 4.246, 21.999], [8.195, 2.502, 22.38], [8.238, 4.244, 20.417], [7.06, 2.414, 18.779], [2.964, 4.214, 18.354], [10.991, 6.076, 16.955], [8.237, 0.754, 20.418], [1.624, 2.737, 18.751], [8.237, 7.749, 20.416], [5.385, 9.498, 22.422], [4.238, 0.747, 21.996], [9.55, 6.012, 18.448], [6.824, 5.998, 20.9], [9.62, 4.383, 16.634], [4.239, 7.747, 22.0], [8.194, 9.502, 22.371], [2.019, 9.305, 18.608], [2.988, 4.25, 20.412], [1.475, 0.857, 16.828], [9.489, 7.748, 22.0], [10.638, 2.497, 22.422], [10.958, 0.748, 20.606], [7.16, 9.456, 18.729], [6.817, 4.221, 16.984], [5.385, 2.496, 22.425], [4.732, 0.425, 17.166], [9.739, 9.714, 18.193], [0.657, 2.596, 16.882], [8.195, 6.0, 22.373], [1.868, 4.361, 16.599], [7.29, 7.661, 16.622], [2.987, 7.748, 20.416], [1.575, 9.499, 20.896], [9.49, 0.748, 22.001], [3.19, 5.142, 14.932], [6.028, 0.598, 13.8], [10.545, 6.025, 14.868], [3.738, 10.251, 15.389], [5.554, 2.585, 15.092], [3.105, 0.903, 18.365], [5.604, 3.922, 12.902], [9.659, 7.853, 14.847], [8.892, 0.599, 13.763], [3.483, 3.052, 12.613], [5.469, 9.726, 14.83], [5.016, 2.664, 9.944]]}, "run_times": ["melt and quench of 2 cells with the learned potential PET-MAD, 64 runs (156 atoms): 1,979 to 5,468 s each on 4 vCPUs (AMD EPYC, Intel Xeon).", "r²SCAN relaxation, 126 runs (156 atoms): 79 to 797 s each on 16 vCPUs (AMD EPYC, Intel Xeon).", "HSE06 single point, 4 runs (156 atoms): 360 to 636 s each on 16 vCPUs (AMD EPYC, Intel Xeon)."]}